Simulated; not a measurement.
{"formula": "NdGaO3", "space_group": "Pnma", "property": "the electronic and static permittivities, Born charges and optical vibrations at Γ", "method": {"name": "the dielectric response, starting from the crystal as relaxed in PBE+D3", "program": "our DFT code", "run_in": "PBE+D3", "as_run": ["Our DFT code calculated the response to a field and the vibrations at Γ by perturbation theory in PBE+D3, for the relaxed crystal."], "by_quantity": ["birefringence: PBE+D3, of the electrons alone, at long wavelengths; in size", "refractive index: PBE+D3, of the electrons alone, at long wavelengths"], "in_general": "Perturbation theory gives the electronic permittivity and, except in most magnets, the Born charges. Where it can't take the ground state's functional, another stands in. Harmonic vibrations give the ions' part. Against measurements, r²SCAN's electronic permittivity was typically 5% off (HSE06's 2%), at worst 31% high or 66% low, and the top frequency 3%. Across 120 crystals, r²SCAN's static permittivity was typically 4% off below 20, and 21% above. Our DFT code gives the electrons' response and force constants. A repeat uses VASP. Our own scripts take slopes where runs give only forces or Berry phases, impose symmetry and sum rules, find the modes, and apply Gonze and Lee's formulas.", "caveats": ["Our PAW files hold the 4f electrons of Nd in the core, as those of a trivalent ion, so its 4f moments and levels are left out unless a method treats that shell by name."]}, "notes": ["Our DFT code calculated the response to a field and the vibrations at Γ by perturbation theory in PBE+D3, for the relaxed crystal."], "structure": {"cell": {"a": 5.57, "b": 7.754, "c": 5.442}, "sites": [["Nd", "4c", 0.0504, 0.25, 0.4875], ["Ga", "4a", 0, 0, 0], ["O", "4c", 0.4795, 0.25, 0.5853], ["O", "8d", 0.2078, 0.5455, 0.7087]], "relaxed_in": "PBE+D3", "starting_structure": "a measured one from the Crystallography Open Database"}, "values": {"electronic_permittivity": 4.85, "static_permittivity": 21.2, "refractive_index": 2.202, "birefringence": 0.04, "lowest_optical_vibration_at_Γ_in_cm⁻¹": 92, "highest_vibration_at_Γ_without_the_longitudinal_shift_in_cm⁻¹": 657, "highest_vibration_at_Γ_with_the_longitudinal_shift_in_cm⁻¹": 657}, "notes_on_the_results": {"notes": ["Electronic permittivity ε∞, with the ions held: 4.85 along a, 4.76 along b and 4.93 along c, with a mean of 4.85. Well below the gap and above the vibrations, the mean gives a refractive index of 2.202, and the birefringence is 0.040.", "Born charges in e, as means over directions: Nd +4.06, Ga +3.37, O1 −2.48 (principal values −2.71, −2.69 and −2.04), O2 −2.47 (principal values −2.79, −2.40 and −2.23).", "Static permittivity, with the ions free and the cell held: 21.0 along a, 20.5 along b and 22.0 along c, with a mean of 21.2. Of the 16.3 that the ions add to the mean, 2.05 comes from the vibration at 256 cm⁻¹ (kinetic energy 55% Ga and 44% O), 2.02 from that at 278 cm⁻¹ (68% O and 26% Ga) and 1.63 from that at 269 cm⁻¹ (57% O and 38% Ga). The lowest vibration that adds 0.1 or more is at 114 cm⁻¹ (75% Nd and 22% Ga), and adds 0.12. The polar vibrations' mean frequency, weighted by what each adds and taken over inverse squares, is 238 cm⁻¹.", "Optical vibrations at Γ, without the longitudinal shift, run from 92 to 657 cm⁻¹, and number 57. The lowest one's kinetic energy is 86% Nd, and the highest one's 100% O. With the field that a long polar wave brings, the polar vibrations reach 618 cm⁻¹ at most, so the highest frequency is still the 657 of one that isn't polar."]}, "run_times": {"this_calculation": ["Our DFT code, PBE+D3 DFPT Γ-point phonons, permittivity and Born charges with their ground state (20 atoms, 36 k-points, 144-point k-mesh for the field's response in a reduced basis): 2.3 min on 16 vCPUs (Intel Xeon)."]}}